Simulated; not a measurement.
{"film": "amorphous InGaZnO₄ of low density (5.53 g/cm³)", "defect": "an oxygen vacancy", "method": "Plane-wave PAW DFT in VASP 6.6.1, with the potentials In_d, Ga_d_GW, Zn, O and H, at 450 eV, in a periodic amorphous cell of about 72 metal atoms, made self-consistent at the one k-point (¼, ¼, ¼). Each run begins with a rough one in PBEsol, which in a charged cell gives a BRMIX warning, as it starts from neutral atoms. Every run is a single point at a structure that r²SCAN relaxed in our DFT code, in a cell that a learned potential had quenched. A defect's structure is a minimum from a search about one site. It needn't be the lowest there, nor its charge the stable one. The cell has one defect for about 100 O, and a uniform background cancels any charge. Its O are matched to the perfect film's by the least movement, which also names any vacant site, and a distance from the defect is from the nearest of that site and its H. The O K edge is the absorption of X-rays by one O's 1s electron, in the dipole approximation, as the mean of three polarisations. The cell is made self-consistent, without spin, with a whole 1s electron or half of one taken from that O and from the cell, in the meta-GGA r²SCAN or LAK. With that density held, the empty levels are found at four special k-points. A line's energy is its level, plus the cost in total energy of the whole hole in the same functional, plus one constant for each method, which puts crystalline ZnO's highest peak at 537.6 eV, the median of seven published spectra, which span 1.1 eV. Lines are Gaussians, 1 eV wide at half height, and there are no vibrations or excitations of a second electron. Everything is for 528 to 548 eV. The edge is where the cross-section first reaches 0.25 Mb, the mean energy is weighted by it, and a peak is a maximum that stands out by 3% of the highest. An initial-state shift is the depth of r²SCAN's 1s level with no hole, less the mean in the perfect cell. For that, the levels of the half of the atoms that lie furthest from the defect are aligned with the perfect cell's. The O is the hydroxyl's, or at a vacancy the one within 4 Å whose level the vacancy changes most, up or down. It's compared with the O at the same site of the perfect film. A film's spectrum would be the mean over all its O. In, Ga and Zn count as bonded to O within 2.65, 2.35 and 2.5 Å, and to H within 2.45, 2.2 and 2.25, and H to O within 1.3.", "film's_making": "The film is modelled by 8 cubic, periodic and stoichiometric cells of 168 atoms, with no surface and no hydrogen of their own. A learned potential cooled each from a melt, at 10 K/ps from 1,900 to 700 K, in a swollen box that it then released, which left it less dense, with wider voids. r²SCAN relaxed the cells to zero pressure, though a cube keeps a shear stress of about 1 GPa, and aged them: it put a vacancy (neutral, and +2) or a proton at each O, or a hydride beside each metal atom, relaxed, undid that and relaxed again, and kept any form that was over 0.04 eV lower with no O–O or metal–metal bond. A wider search can still find lower ones. A sputtered or ALD film isn't made so, and its structure may differ.", "known_errors": "At three sites in r²SCAN with a whole hole, a 3×3×3 mesh in place of the four k-points changed the cross-section by 1% on average, and moved the edge and peaks by at most 0.1 eV, though a faint peak can come or go. No larger cell was tried, and no second code has repeated a spectrum.", "lab_check": "Six measured peaks of crystalline β-Ga₂O₃, In₂O₃ and Mg(OH)₂ were compared with our nearest ones. On the scale that we had fixed beforehand, from the highest peaks of ZnO and MgO, r²SCAN's with a whole hole were 1.0 eV off on average, or 30% of the peaks' spacing, which misses our bar of 15%. That matched different peaks of MgO, so after seeing the spectra we set the scale here on ZnO alone. On it the miss is 0.5 eV (15%) with a whole hole in either functional, which is no fresh test. Half a hole does as well on the oxides, but gives no separate first peak in the hydroxide. The heights weren't checked, and we found no measured spectrum of a film like these or of a defect.", "series": "O K edges: oxygen vacancies in amorphous InGaZnO₄ of low density (5.53 g/cm³)", "cell": {"name": "cell 6, site 78", "atoms_with_no_defect": "In24 Ga24 Zn24 O96", "side_Å": 13.27, "film's_density_g/cm³": 5.53}, "charge": "0", "metals_about_the_vacant_site_in_the_perfect_film": "In2Ga2", "atoms_within_4_Å_of_the_defect_or_described_below,_by_their_numbers_in_this_cell,_xyz_in_Å": "the vacant site: 0.00 0.00 0.00; Ga 27: -1.71 -0.39 0.05; In 20: 0.60 -1.81 0.15; Ga 31: 1.51 1.25 1.41; O 151: -2.02 1.52 0.07; O 91: 1.52 -1.02 -1.76; In 14: 1.29 1.01 -2.04; O 125: 1.90 -0.61 1.74; O 159: 2.06 1.80 -0.21; O 114: -0.10 1.65 2.32; O 154: -0.29 -2.08 2.33; O 85: -2.77 -0.86 -1.44; O 156: -2.78 -1.02 1.45; O 120: -0.17 2.43 -2.25; Ga 38: -1.34 2.92 -0.98; O 158: -0.43 -3.59 -0.17; Ga 30: 1.02 -1.29 3.30; In 1: -1.82 2.81 1.81; O 113: 2.44 -3.08 -0.29", "about_this_form": ["In r²SCAN this form's highest filled level lies 0.3 to 0.7 eV under the conduction edge. "], "O": "atom 159", "is": "the most changed O within 4 Å", "neighbours_(and_how_many_O_each_metal_has)": "Ga at 1.80 Å (4 O), In at 2.13 Å (5 O), In at 2.20 Å (5 O)", "from_the_defect_Å": 2.74, "in_the_perfect_film": "Ga at 1.83 Å (5 O), In at 2.12 Å (6 O), In at 2.13 Å (5 O)", "moved_from_there_Å": 0.08, "initial-state_shift_in_r²SCAN_eV": 0.42, "of_which_the_change_from_the_perfect_film_eV": 0.49, "absorption_in_the_perfect_film": {"cross-section_in_Mb_at_every_0.5_eV_from_528_eV": {"r²SCAN, whole hole": "0.00 0.00 0.00 0.00 0.00 0.00 0.02 0.08 0.26 0.52 0.75 0.87 0.95 1.03 1.01 0.85 0.72 0.65 0.61 0.64 0.74 0.75 0.66 0.59 0.54 0.54 0.51 0.44 0.41 0.39 0.38 0.39 0.38 0.37 0.37 0.37 0.37 0.35 0.33 0.30 0.29", "r²SCAN, half a hole": "0.00 0.00 0.00 0.00 0.00 0.02 0.05 0.14 0.29 0.46 0.59 0.69 0.85 1.06 1.14 1.02 0.88 0.77 0.72 0.77 0.89 0.93 0.85 0.72 0.71 0.75 0.69 0.60 0.53 0.48 0.49 0.49 0.46 0.44 0.43 0.43 0.41 0.39 0.36 0.33 0.32", "LAK, whole hole": "0.00 0.00 0.00 0.00 0.00 0.00 0.02 0.09 0.26 0.52 0.75 0.89 0.99 1.04 0.99 0.84 0.69 0.60 0.57 0.61 0.68 0.69 0.63 0.58 0.53 0.53 0.50 0.43 0.40 0.38 0.37 0.39 0.38 0.36 0.36 0.37 0.36 0.35 0.33 0.30 0.28"}, "peaks_in_eV_(and_Mb)": {"r²SCAN, whole hole": "534.7 (1.04), 538.3 (0.77)", "r²SCAN, half a hole": "534.9 (1.14), 538.4 (0.94), 540.4 (0.75)", "LAK, whole hole": "534.5 (1.04), 538.2 (0.70)"}, "edge_eV": {"r²SCAN, whole hole": 531.99, "r²SCAN, half a hole": 531.89, "LAK, whole hole": 531.97}, "mean_energy_eV": {"r²SCAN, whole hole": 538.52, "r²SCAN, half a hole": 538.82, "LAK, whole hole": 538.49}}, "absorption_with_the_defect": {"cross-section_in_Mb_at_every_0.5_eV_from_528_eV": {"r²SCAN, whole hole": "0.00 0.00 0.00 0.00 0.00 0.00 0.01 0.07 0.25 0.69 1.15 1.08 0.82 0.75 0.80 0.94 0.97 0.79 0.64 0.60 0.57 0.57 0.55 0.52 0.48 0.45 0.45 0.41 0.36 0.36 0.38 0.40 0.40 0.36 0.31 0.30 0.32 0.34 0.33 0.32 0.31", "r²SCAN, half a hole": "0.00 0.00 0.00 0.00 0.00 0.01 0.03 0.10 0.28 0.65 0.95 0.95 0.86 0.84 0.94 1.12 1.13 0.96 0.85 0.79 0.76 0.76 0.72 0.65 0.60 0.61 0.60 0.50 0.46 0.47 0.48 0.50 0.46 0.39 0.34 0.35 0.38 0.37 0.36 0.34 0.33", "LAK, whole hole": "0.00 0.00 0.00 0.00 0.00 0.00 0.02 0.09 0.27 0.70 1.14 1.07 0.85 0.79 0.81 0.93 0.94 0.73 0.61 0.57 0.53 0.52 0.52 0.51 0.48 0.45 0.44 0.40 0.34 0.34 0.36 0.39 0.40 0.37 0.31 0.30 0.31 0.33 0.33 0.33 0.31"}, "peaks_in_eV_(and_Mb)": {"r²SCAN, whole hole": "533.1 (1.19), 535.8 (0.99), 543.8 (0.40)", "r²SCAN, half a hole": "533.2 (0.98), 535.7 (1.16), 543.4 (0.50)", "LAK, whole hole": "533.1 (1.17), 535.7 (0.97), 543.9 (0.40)"}, "edge_eV": {"r²SCAN, whole hole": 531.99, "r²SCAN, half a hole": 531.94, "LAK, whole hole": 531.96}, "mean_energy_eV": {"r²SCAN, whole hole": 538.26, "r²SCAN, half a hole": 538.48, "LAK, whole hole": 538.22}}, "change_from_the_perfect_film_eV": {"edge": {"r²SCAN, whole hole": 0.0, "r²SCAN, half a hole": 0.04, "LAK, whole hole": -0.01}, "mean energy": {"r²SCAN, whole hole": -0.26, "r²SCAN, half a hole": -0.34, "LAK, whole hole": -0.27}}, "run_times": ["r²SCAN ground state, with core levels and field gradients, in VASP, 2 runs (167 to 168 atoms): 806 to 847 s each on 16 vCPUs (Intel Xeon).", "r²SCAN single point with a core hole, and its absorption at that density, in VASP, 2 runs (167 to 168 atoms): 2,603 to 3,296 s each on 16 vCPUs (AMD EPYC).", "r²SCAN single point with half a core hole, and its absorption at that density, in VASP, 2 runs (167 to 168 atoms): 2,536 to 2,563 s each on 16 vCPUs (AMD EPYC, Intel Xeon).", "LAK single point with a core hole, and its absorption at that density, in VASP, 2 runs (167 to 168 atoms): 2,741 to 3,136 s each on 16 vCPUs (Intel Xeon).", "LAK ground state, with core levels and field gradients, in VASP, 2 runs (167 to 168 atoms): 769 to 924 s each on 16 vCPUs (AMD EPYC, Intel Xeon)."]}